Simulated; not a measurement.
{"formula": "AuSi2As4", "space_group": "I-42m", "property": "orbital make-up of the electronic states", "method": {"name": "r²SCAN, with Löwdin's projections of the states", "program": "our DFT code", "known_error": "In our tests on 61 crystals, our DFT code and VASP agreed within 0.05 eV on a centre and 1 point on a share nine times in ten, but another choice of orbitals often changes a share by 10 to 60% of itself, and typically moves a centre by 0.1 eV, or by 0.3 for an early metal's d and 0.7 for a metal's p."}, "notes": ["Our DFT code projects the states on free atoms' orbitals, made orthogonal by Löwdin's method, and our own script averages over energy, so counts and shares are approximate.", "A shell's centre is the mean energy of the middle 80% of its filled states, over all its element's atoms, and its marks are the means around their 10% and 90% points. Its count includes its share of the bonds, so a formally empty shell has one too.", "Energies are from the Fermi level, and states are counted down to −12 eV, or −17 for Si 3p, As 4s and As 4p. A shell may have gaps between its marks, so its centre is a mean and needn't be a level. Weight in a distant band can pull a mark far out, and the centre too.", "Densities of states are of both spins, and are converged to about 5%, except beside narrow peaks and in dips. Those at the Fermi level are averaged over about 0.1 eV, so beside a steep edge they take in its tail.", "The rest of the states lies in shells that aren't named, such as most elements' outer s, or in no orbital, as between the atoms. Most metals' empty p shells aren't projected on, so their neighbours' counts and shares take in part of that weight.", "These states are calculated without spin–orbit coupling, which would split Au 5d."], "structure": {"cell": {"a": 5.023, "c": 12.073}, "sites": [["Au", "2a", 0, 0, 0], ["Si", "4d", 0, 0.5, 0.25], ["As", "8i", 0.1956, 0.1956, 0.3749]], "relaxed_in": "r²SCAN", "starting_structure": "a calculated one from the Alexandria database"}, "values": {"filled_shells": {"Au 5d": {"electrons_per_atom": 9.7, "centre_eV": -4.26, "lower_mark_eV": -5.4, "upper_mark_eV": -2.4}, "Si 3p": {"electrons_per_atom": 2.5, "centre_eV": null, "lower_mark_eV": null, "upper_mark_eV": -2.0}, "As 4s": {"electrons_per_atom": 1.7, "centre_eV": -11.07, "lower_mark_eV": -13.5, "upper_mark_eV": -3.9}, "As 4p": {"electrons_per_atom": 3.4, "centre_eV": -3.83, "lower_mark_eV": -7.6, "upper_mark_eV": -1.2}}, "states_at_the_fermi_level_per_eV_per_atom": 0.42, "mean_states_per_eV_per_atom_in_ranges_from_the_fermi_level": {"−1.5 to 0 eV": 0.26, "−0.3 to 0 eV": 0.31, "0 to 0.3 eV": 0.33, "0 to 1.5 eV": 0.27}, "shares_at_the_fermi_level_percent": {"As 4p": 71, "As 4s": 7, "Si 3p": 6, "Au 5d": 5, "the rest": 11}, "states_at_the_fermi_level_per_eV_per_atom_of_its_element": {"Au 5d": 0.15, "Si 3p": 0.086, "As 4s": 0.053, "As 4p": 0.51}}, "ground_state": {"method": "r²SCAN", "program": "our DFT code", "energy_above_hull_meV_per_atom": 122, "magnetic_order": "none"}, "notes_on_the_results": {"notes": ["Part of Si 3p lies far down, among the s bands, which pull its lower mark down to −12.2 eV, and can pull its centre too, which comes out at −5.26 eV, so neither is given as a value.", "Within 1.5 eV of the Fermi level the density of states, per eV and atom and averaged over about 0.1 eV, is highest (0.44) at −1.20 eV. Within 1.5 eV of the Fermi level it is lowest (0.096) at −0.65 eV."]}, "run_times": {"this_property": ["Our DFT code, r²SCAN single point with density of states (7 atoms, 8×8×8 k-mesh, 14×14×14 k-mesh for the density of states): 26 s on 16 vCPUs (Intel Xeon)."]}}